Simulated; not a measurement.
{"formula": "C12H8ClFN4O7", "space_group": "P-1", "property": "electric field gradients and quadrupole couplings", "method": {"name": "r²SCAN+rVV10", "program": "dft", "known_error": "In our tests on 74 crystals, 83 quadrupole couplings of various elements lay typically 10% from the measured ones, and within 25% four times in five, though small ones can be far off."}, "notes": ["The gradients are for atoms at rest. Vzz is the tensor's principal value of largest size. A coupling is the size of eQVzz/h, for the isotope's tabulated quadrupole moment Q (Stone, IAEA, INDC(NDS)-0833, 2021). A site's number counts its element's sites in the structure's order.", "Our tests had no ²H, and no ¹⁴N in a molecule. Where water or a CH₃, NH₃ or NH₄ group turns, a measured coupling is an average, and can be far smaller.", "The remaining notes are on the crystal's structure and ground state.", "In a crystal of molecules, the gap in r²SCAN+rVV10 was typically 35 to 45% narrower than by G₀W₀ in our tests."], "caution": "Some of these results are doubtful; see the notes after them.", "structure": {"cell": {"a": 4.41, "b": 11.725, "c": 13.208, "alpha": 93, "beta": 89.68, "gamma": 95.74}, "sites": [["C", "2i", 0.0191, 0.3486, 0.2233], ["C", "2i", 0.0452, 0.3069, 0.6276], ["C", "2i", 0.0763, 0.7649, 0.7631], ["C", "2i", 0.0724, 0.2455, 0.7135], ["C", "2i", 0.1122, 0.8563, 0.278], ["C", "2i", 0.1033, 0.5961, 0.855], ["C", "2i", 0.1626, 0.7354, 0.4474], ["C", "2i", 0.2981, 0.8324, 0.8275], ["C", "2i", 0.3204, 0.8987, 0.3523], ["C", "2i", 0.3103, 0.6543, 0.9228], ["C", "2i", 0.3459, 0.8371, 0.4382], ["C", "2i", 0.4019, 0.768, 0.9087], ["H", "2i", 0.0271, 0.8705, 0.1259], ["H", "2i", 0.0965, 0.0239, 0.8031], ["H", "2i", 0.1845, 0.3946, 0.2745], ["H", "2i", 0.2349, 0.2774, 0.7721], ["H", "2i", 0.2789, 0.9753, 0.1748], ["H", "2i", 0.399, 0.6124, 0.9858], ["H", "2i", 0.4627, 0.9783, 0.3433], ["H", "2i", 0.5078, 0.8656, 0.4979], ["O", "2i", 0.0712, 0.9029, 0.6447], ["O", "2i", 0.15, 0.4238, 0.9255], ["O", "2i", 0.1961, 0.1009, 0.0407], ["O", "2i", 0.2299, 0.5644, 0.1759], ["O", "2i", 0.3064, 0.2298, 0.3532], ["O", "2i", 0.377, 0.9376, 0.8198], ["O", "2i", 0.4417, 0.1993, 0.9265], ["N", "2i", 0.0016, 0.4773, 0.8687], ["N", "2i", 0.0612, 0.1837, 0.3206], ["N", "2i", 0.0807, 0.9227, 0.1889], ["N", "2i", 0.3997, 0.1733, 0.0152], ["Cl", "2i", 0.262, 0.4353, 0.6128], ["F", "2i", 0.1863, 0.6755, 0.5298]], "relaxed_in": "r²SCAN+rVV10", "starting_structure": "a measured one from the Crystallography Open Database"}, "values": {"sites": {"C1": {"Vzz_1e21_V_per_m2": 3.97, "asymmetry": 0.24}, "C2": {"Vzz_1e21_V_per_m2": 2.85, "asymmetry": 0.99}, "C3": {"Vzz_1e21_V_per_m2": 2.64, "asymmetry": 0.57}, "C4": {"Vzz_1e21_V_per_m2": 2.23, "asymmetry": 0.23}, "C5": {"Vzz_1e21_V_per_m2": -2.87, "asymmetry": 0.87}, "C6": {"Vzz_1e21_V_per_m2": 2.58, "asymmetry": 0.69}, "C7": {"Vzz_1e21_V_per_m2": -3.87, "asymmetry": 0.96}, "C8": {"Vzz_1e21_V_per_m2": 3.03, "asymmetry": 0.32}, "C9": {"Vzz_1e21_V_per_m2": 2.72, "asymmetry": 0.22}, "C10": {"Vzz_1e21_V_per_m2": 3.97, "asymmetry": 0.24}, "C11": {"Vzz_1e21_V_per_m2": 2.5, "asymmetry": 0.29}, "C12": {"Vzz_1e21_V_per_m2": 2.87, "asymmetry": 0.46}, "H1": {"Vzz_1e21_V_per_m2": 3.26, "asymmetry": 0.05, "isotope": "2H", "quadrupole_coupling_size_MHz": 0.225, "highest_NQR_line_MHz": 0.172}, "H2": {"Vzz_1e21_V_per_m2": 2.21, "asymmetry": 0.02, "isotope": "2H", "quadrupole_coupling_size_MHz": 0.153, "highest_NQR_line_MHz": 0.116}, "H3": {"Vzz_1e21_V_per_m2": 2.81, "asymmetry": 0.02, "isotope": "2H", "quadrupole_coupling_size_MHz": 0.194, "highest_NQR_line_MHz": 0.146}, "H4": {"Vzz_1e21_V_per_m2": 2.79, "asymmetry": 0.08, "isotope": "2H", "quadrupole_coupling_size_MHz": 0.193, "highest_NQR_line_MHz": 0.148}, "H5": {"Vzz_1e21_V_per_m2": 2.44, "asymmetry": 0.03, "isotope": "2H", "quadrupole_coupling_size_MHz": 0.169, "highest_NQR_line_MHz": 0.128}, "H6": {"Vzz_1e21_V_per_m2": 2.75, "asymmetry": 0.05, "isotope": "2H", "quadrupole_coupling_size_MHz": 0.19, "highest_NQR_line_MHz": 0.145}, "H7": {"Vzz_1e21_V_per_m2": 2.76, "asymmetry": 0.08, "isotope": "2H", "quadrupole_coupling_size_MHz": 0.191, "highest_NQR_line_MHz": 0.147}, "H8": {"Vzz_1e21_V_per_m2": 2.83, "asymmetry": 0.06, "isotope": "2H", "quadrupole_coupling_size_MHz": 0.195, "highest_NQR_line_MHz": 0.149}, "O1": {"Vzz_1e21_V_per_m2": -22.8, "asymmetry": 0.64, "isotope": "17O", "quadrupole_coupling_size_MHz": 14.1, "highest_NQR_line_MHz": 3.97}, "O2": {"Vzz_1e21_V_per_m2": -21.6, "asymmetry": 0.77, "isotope": "17O", "quadrupole_coupling_size_MHz": 13.4, "highest_NQR_line_MHz": 3.67}, "O3": {"Vzz_1e21_V_per_m2": -22.0, "asymmetry": 0.68, "isotope": "17O", "quadrupole_coupling_size_MHz": 13.6, "highest_NQR_line_MHz": 3.81}, "O4": {"Vzz_1e21_V_per_m2": -22.3, "asymmetry": 0.66, "isotope": "17O", "quadrupole_coupling_size_MHz": 13.8, "highest_NQR_line_MHz": 3.86}, "O5": {"Vzz_1e21_V_per_m2": -21.8, "asymmetry": 0.71, "isotope": "17O", "quadrupole_coupling_size_MHz": 13.5, "highest_NQR_line_MHz": 3.74}, "O6": {"Vzz_1e21_V_per_m2": -14.6, "asymmetry": 0.61, "isotope": "17O", "quadrupole_coupling_size_MHz": 9.05, "highest_NQR_line_MHz": 2.56}, "O7": {"Vzz_1e21_V_per_m2": -21.7, "asymmetry": 0.74, "isotope": "17O", "quadrupole_coupling_size_MHz": 13.4, "highest_NQR_line_MHz": 3.71}, "N1": {"Vzz_1e21_V_per_m2": -2.03, "asymmetry": 0.38, "isotope": "14N", "quadrupole_coupling_size_MHz": 1.0, "highest_NQR_line_MHz": 0.846}, "N2": {"Vzz_1e21_V_per_m2": -1.86, "asymmetry": 0.31, "isotope": "14N", "quadrupole_coupling_size_MHz": 0.92, "highest_NQR_line_MHz": 0.76}, "N3": {"Vzz_1e21_V_per_m2": 2.54, "asymmetry": 0.6, "isotope": "14N", "quadrupole_coupling_size_MHz": 1.25, "highest_NQR_line_MHz": 1.13}, "N4": {"Vzz_1e21_V_per_m2": -2.26, "asymmetry": 0.37, "isotope": "14N", "quadrupole_coupling_size_MHz": 1.12, "highest_NQR_line_MHz": 0.942}, "Cl": {"Vzz_1e21_V_per_m2": 36.8, "asymmetry": 0.15, "Vzz_axis": "towards a neighbouring C", "isotope": "35Cl", "quadrupole_coupling_size_MHz": 72.6, "highest_NQR_line_MHz": 36.5}, "F": {"Vzz_1e21_V_per_m2": 28.0, "asymmetry": 0.21}}}, "ground_state": {"method": "r²SCAN+rVV10", "program": "dft", "energy_above_hull_meV_per_atom": 522, "magnetic_order": "none"}, "notes_on_the_results": {"notes": ["By Löwdin's projections, Cl's p orbital along the axis of Vzz holds 1.25 electrons, and the two across it 1.93 each on average. These counts move charge from anions to cations, so they compare only between sites with like neighbours, and to about 0.03 electron. In our tests such counts followed large changes of a gradient, but not always those of about 10%.", "Where the asymmetry is near 1, Vzz's sign and axis say little.", "The remaining notes are on the crystal's structure and ground state.", "Its volume ends 5% smaller than in the measured structure from which it began. The calculation leaves out thermal and zero-point expansion."]}, "run_times": {"this_property": ["r²SCAN+rVV10 single point with electric field gradients (66 atoms, 64 k-points): 31 s on 16 vCPUs (Intel Xeon).", "r²SCAN+rVV10 single point (66 atoms, 64 k-points): 39 s on 16 vCPUs (AMD EPYC).", "Together these used 19 vCPU-minutes."]}}